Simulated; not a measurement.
{"formula": "Sc5Zr3N8", "space_group": "R-3m", "property": "relaxed structure and formation energy", "method": {"name": "r²SCAN", "program": "dft", "known_error": "On compounds other than oxides and halides in our tests, it missed measured formation enthalpies by 0.06 eV per atom and volumes by 1.6% on average. Its competing phases and elements may have used one too. Put on one zero, their energies agreed within 0.13 meV per atom in nine of ten, but about one magnetic run in fifty ended in another state."}, "notes": ["A learned potential took the relaxation's first steps, and DFT finished it. No distortion of lower symmetry was looked for, except any that an order of spins or orbitals brings, so the crystal may be unstable against one.", "The hull is built from a list of measured and predicted phases of these elements, in the same method. Most of those were relaxed by a learned potential and then loosely by DFT, which in a few left the potential's cell as it was.", "In our tests the cohesive energies of 22 transition metals missed by 0.4 eV per atom on average, and a compound carries its elements' errors in proportion.", "The states at the Fermi level are averaged over about 0.1 eV.", "A label such as Sc1 counts that element's sites, in the structure's order.", "The formation energy is relative to hcp Sc (ferromagnetic in r²SCAN, unlike the real metal; the moments lower it by about 40 meV per atom), ω-Zr (lower in r²SCAN than its usual form) and N₂ molecules.", "Our list of phases has no other structure of this formula, so none was compared."], "values": {"formation_energy_eV_per_atom": -2.132, "energy_above_hull_meV_per_atom": 3, "cohesive_energy_eV_per_atom": 6.85, "band_gap_eV": 0.0, "states_at_fermi_level_per_eV_per_atom": 0.21, "unenhanced_sommerfeld_coefficient_mJ_per_K2_per_mol_of_atoms": 0.49, "density_g_per_cm3": 5.45, "volume_Å3_per_atom": 11.62, "magnetic_order": "none", "dimensions_of_bonding": 3, "is_polar": false, "nearest_neighbours_Å": {"Sc–N": 2.26, "Zr–N": 2.26}, "neighbours": {"Sc1": "6 N at 2.27 Å, 6 Sc at 3.20 Å and 6 Zr at 3.20 Å [ScN₆ octahedron]", "Sc2": "6 N at 2.26 Å, 6 Zr at 3.20 Å and 6 Sc at 3.20 Å [ScN₆ octahedron]", "Sc3": "6 N (2 at 2.26 and 4 at 2.27 Å), 8 Sc at 3.20 Å and 4 Zr at 3.20 Å [ScN₆ octahedron]", "Zr": "6 N (4 at 2.26 and 2 at 2.27 Å), 8 Sc at 3.20 Å and 4 Zr at 3.20 Å [ZrN₆ octahedron]", "N1": "3 Sc at 2.26 Å and 3 Zr at 2.27 Å", "N2": "2 Zr at 2.26 Å and 4 Sc (1 at 2.26 and 3 at 2.27 Å)"}, "lowest_mixture_of_other_formulas": [{"formula": "Sc2ZrN3", "space_group": "Immm", "share_of_atoms": 0.75, "formation_energy_eV_per_atom": -2.145, "structure_is_from": "Alexandria"}, {"formula": "ScZrN2", "space_group": "P4/mmm", "share_of_atoms": 0.25, "formation_energy_eV_per_atom": -2.106, "structure_is_from": "OQMD"}], "energy_above_that_mixture_meV_per_atom": 3}, "structure": {"cell": {"a": 6.407, "c": 15.688}, "sites": [["Sc", "3a", 0, 0, 0], ["Sc", "3b", 0, 0, 0.5], ["Sc", "9d", 0.5, 0, 0.5], ["Zr", "9e", 0.5, 0, 0], ["N", "6c", 0, 0, 0.25], ["N", "18h", 0.1663, 0.8337, 0.5837]], "relaxed_in": "r²SCAN", "before_relaxation": {"source": "a calculated one from the Alexandria database", "space_group": "R-3m", "cell": {"a": 6.44, "c": 15.773}, "sites": [["Sc", "3a", 0, 0, 0], ["Sc", "3b", 0, 0, 0.5], ["Sc", "9d", 0.5, 0, 0.5], ["Zr", "9e", 0.5, 0, 0], ["N", "6c", 0, 0, 0.2494], ["N", "18h", 0.1666, 0.8334, 0.5834]]}}, "notes_on_the_results": {"notes": ["The relaxed crystal is itself among the listed phases, one from Alexandria.", "No lower state came from starting with parallel spins."]}, "run_times": {"relaxation_and_ground_state": ["The learned potential PET-MAD, first guess at the structure, which DFT may not use (16 atoms): 11 s on 4 vCPUs (Intel Xeon).", "r²SCAN single point, 4 runs (16 atoms): from 7 s (6×6×6 k-mesh, light settings) to 16 s (6×6×6 k-mesh, spin-polarised, light settings) on 4 vCPUs (AMD EPYC), summing to 48 s.", "r²SCAN single point (16 atoms, 8×8×8 k-mesh): 8 s on 16 vCPUs (AMD EPYC).", "r²SCAN relaxation (16 atoms, 6×6×6 k-mesh, 5 steps): 10 s on 16 vCPUs (AMD EPYC).", "r²SCAN single point with band energies (16 atoms, 6×6×6 k-mesh, bands at 116 k-points): 8 s on 16 vCPUs (Intel Xeon).", "Together these used 11 vCPU-minutes."]}}